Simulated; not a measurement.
{"step": "Ir(MeCp)(chd)* → Ir(chd)* + (MeCp)*", "covered_by": "O*, 14 in the cell, or 7.7 a nm²", "abbreviations": {"MeCp": "methylcyclopentadienyl, C6H7", "chd": "1,3-cyclohexadiene, C6H8"}, "face": "Ir(211)", "about": "Part of a network of reactions for the thermal atomic layer deposition of Ir on itself. The slab was cut from the crystal at rev-vdW-DF2's lattice (a = 3.859 Å), and is 8.5 Å thick, with its lowest 50% of atoms held. It has (111) terraces three atoms wide, between (100) steps. In rev-vdW-DF2's tests of this slab with Cl, CO and an adatom, a finer k-mesh than the energies' moved an energy of adsorption by up to 0.008 eV (0.4%), a wider cell (where the site was the same) by 0.009 eV (0.5%), and more held layers by 0.02 eV (1.2%), where the percentages are of those energies' mean size.", "method": "Plane-wave PAW DFT in our DFT code. rev-vdW-DF2 made the structures and vibrations, from starts that learned potentials proposed, and r²SCAN+rVV10, optB88-vdW and RPBE are single points on those structures. optB88-vdW is close kin to rev-vdW-DF2, so their agreement shows little. RPBE has no dispersion, so it binds large fragments too weakly, to the slab and to each other. A star marks what is adsorbed. Energies are electronic, with no zero-point energy unless they say so. PET-MAD ran with D3 dispersion. The slab is Ir120, with its lowest 60 atoms held, in a cell of 1.82 nm² by 27.5 Å, with a dipole correction. Its k-mesh is 2×2 shifted for structures and 2×2 shifted for energies, which are extrapolated from a Gaussian smearing of 0.2 eV. Each energy had a search for lower electronic states. rev-vdW-DF2's also tested for a magnet, and the other methods have spin only where it found one. In a bond or a structure the slab's atoms are marked (s) and the layer's (l), and z is from the slab's highest atom under the layer alone. Atoms count as bonded within 1.22 times the sum of their covalent radii plus 0.1 Å, and hollows of different stacking aren't told apart. Wavenumbers are with the slab held still, so by the reduced mass the stretch of a bond to one of its atoms is too low, by up to about half where that atom is much the lighter. The layer is held still too, so the stretch of a heavy atom's bond to one of its light atoms can be several times too low. The layer's copies are spectators, and whatever the equation names is added to them. Every structure has that same count, which stay whole on the slab but are arranged anew, and its energy is taken against the layer alone, as its own search arranged it, which needn't be the lowest way. What is added can squeeze the spectators into the rest of a small cell, which can cost more than on a wide face at this coverage. Only a metal atom that is added, bare or in a complex, may bond to spectators, and not if one of its ligands is their like. Any other bond to one counts as another species, and so as another step. Whether such a layer would form, or last at a process's temperature, isn't tested here. Each reactant and product is at its lowest found, in a cell of its own with the whole layer. But Ir(MeCp)(chd)* was sought by landing the free molecule, so a lower form may lie behind a barrier. A path may pass through such a form, and the values still count from the given one.", "the_layer_alone_in_rev-vdW-DF2": {"copies_by_their_bonds": {"O to 2 Ir": 10, "O to 3 Ir": 4}}, "search": "The learned potential PET-MAD began 32 scans, tried tops in 64 further arrangements of the spectators, and refined the lowest. DFT tried 3 of its lowest paths, and a lower one may exist. Moves between sites, of the spectators too, are taken to be faster than the step.", "known_errors": ["Against 15 barriers of small molecules on Ru, Rh, Ir and NiAl, derived from measurements (three are those of functionals that match molecular beams, one of them RPBE), the mean absolute error was 0.41 eV (46% of the mean size) in rev-vdW-DF2, 0.50 (55%) in r²SCAN+rVV10, 0.35 (39%) in optB88-vdW and 0.16 (18%) in RPBE. On average rev-vdW-DF2 put the 7 from the gas 0.56 eV (77%) too low, the 5 splittings on the surface 0.29 eV (31%) too low and the 3 recombinations 0.28 eV (22%) too high. In rev-vdW-DF2, 29 differences between them of over 0.2 eV (0.87 on average) were 58% off, and 86% had the right sign. So rev-vdW-DF2 missed our pass mark (0.2 eV and 25%, with differences under 50% off and 85% right in sign). RPBE met it. Trends between faces are barely tested. No measured case had a halogen, a precursor or a large ligand, or was on Mo or a silicide.", "In all 26 whole reactions that were checked against tabulated enthalpies (of metal halides, carbonyls and RuO₄), all four methods put the way from the gaseous precursor to the film too far uphill, by a mean 1.6 to 1.9 eV a molecule (47% to 57% of the mean size). Their spread doesn't show this error, and how it's shared among the steps is unknown.", "That check is of clean faces. Among spectators only two values were checked, water's binding among O on Ru and CO's barrier to burning among O on Rh (with 0.44 of a layer, against the measured 0.5), and the mean absolute error was 0.18 eV (20% of the mean size) in rev-vdW-DF2, 0.33 (37%) in r²SCAN+rVV10, 0.18 (21%) in optB88-vdW and 0.27 (30%) in RPBE. These are too few for a pass.", "A lower arrangement may exist. A fragment that is no step's reactant has seldom had such a start.", "Of 161 random states and tops on covered faces, a search twice as long from another seed found one lower by over 0.1 eV for 29 (18%), by 1.12 eV at most, and only a higher one for 25. It found one for 1 of the 2 that had none.", "In 14 random cases with no spin in the narrower cells, VASP's r²SCAN+rVV10 gave the saddles' heights over their two ends within 0.008 eV of this program's on average (1.0% of their mean size), and 0.04 eV at worst."], "outcome": "The top is a saddle that was converged on DFT's forces, with a negative curvature along its mode. DFT relaxations from its two sides gave the structures before and after it. Those could stop at 0.05 eV/Å, so either may be a shelf and no true minimum.", "top_above_the_reactants_eV": {"covered": {"rev-vdW-DF2": 0.0, "r²SCAN+rVV10": -0.01, "optB88-vdW": 0.01, "RPBE": 0.02, "range": "0.03 eV, of values near zero (0.02 eV without RPBE)"}, "clean": {"r²SCAN+rVV10": 0.87, "optB88-vdW": 0.89, "RPBE": 0.74}}, "top_above_the_free_molecule_eV": {"covered": {"rev-vdW-DF2": -2.33, "r²SCAN+rVV10": -3.02, "optB88-vdW": -2.34, "RPBE": 1.06, "range": "4.08 eV, 187% of their mean size (0.69 eV without RPBE)", "signs": "differ, but only by RPBE's"}, "clean": {"r²SCAN+rVV10": -4.71, "optB88-vdW": -3.88, "RPBE": -1.21}}, "rise_of_the_top_from_the_clean_face_eV": {"r²SCAN+rVV10": 1.7, "optB88-vdW": 1.53, "RPBE": 2.27, "signs": "agree"}, "entrance": "PET-MAD pressed the molecule through the layer onto the slab and lifted it off in several ways, and DFT relaxed only the highest point of the lowest one or two, with the height of its centre held and springs that keep its bonds from stretching far, which can raise it. A point whose layer then moved by over 0.8 Å is passed over, so the easiest way in may be lower. It lay 2.8 Å from the slab, and at -1.33 eV against the free molecule in rev-vdW-DF2. So no clear barrier over the gas was seen, but the potential may hide one further in. In rev-vdW-DF2 it takes 0.7 eV/Å to hold it there, so it's on a steep slope, and the top lies elsewhere. The layer moved by up to 0.3 Å in that relaxation, so a point further in may lie higher.", "rates": {"about": "By transition-state theory, at kT/h over the highest in free energy of the top and the two sides, with no tunnelling, diffusion or count of equivalent paths. Where two fragments meet, a constant is per site, and is to be multiplied by both coverages. The adsorbate's atoms vibrate harmonically on a rigid slab, with imaginary modes and those under 50 cm⁻¹ raised to that, which understates the entropy of what is loosely bound. They leave out the layer's own vibrations and the entropy of its arrangements. The products apart have no energy here, so no rise to them is counted.", "°C": [200, 300, 400], "forward": {"rev-vdW-DF2_zero_point_change_to_the_top_eV": -0.01, "rev-vdW-DF2_prefactor_over_the_top_at_300_°C_per_s": "1.8e+12", "log10_rate_constant_per_s": {"rev-vdW-DF2": [12.3, 12.3, 12.3], "r²SCAN+rVV10": [12.4, 12.4, 12.4], "optB88-vdW": [12.2, 12.3, 12.3], "RPBE": [12.1, 12.1, 12.2], "range": [0.3, 0.3, 0.2], "range_without_RPBE": [0.2, 0.1, 0.1]}}, "from_the_gas": {"about": "Of an ideal gas that is trapped at every collision, and then either leaves or takes this step, on 15 sites a nm². It assumes a free way to where the path begins, which may be a ready hole in the layer, so the real chance may be orders of magnitude lower.", "collisions_per_site_and_s_at_10_Pa": [4300.0, 3900.0, 3600.0], "log10_chance_per_collision_if_the_way_in_is_free": {"rev-vdW-DF2": [0.0, 0.0, 0.0], "r²SCAN+rVV10": [0.0, 0.0, 0.0], "optB88-vdW": [0.0, 0.0, 0.0], "RPBE": [-19.2, -17.1, -15.5], "range": [19.2, 17.1, 15.5], "range_without_RPBE": [0.0, 0.0, 0.0]}}}, "in_rev-vdW-DF2": {"apart": {"Ir(MeCp)(chd)*": "Ir to 3 Ir; C to 1 Ir (×4)"}, "along_the_path": {"before": {"eV_against_the_top_on_the_structures_mesh": 0.0, "parting_Ir1–C13_Å": 2.31, "bonded": "Ir to 3 Ir; C to 1 Ir (×4)"}, "top": {"eV_against_the_top_on_the_structures_mesh": 0.0, "parting_Ir1–C13_Å": 2.35, "bonded": "Ir to 3 Ir; C to 1 Ir (×4)"}, "after": {"eV_against_the_top_on_the_structures_mesh": -0.73, "parting_Ir1–C13_Å": 3.3, "bonded": "Ir to 5 Ir; C to 1 Ir (×5)"}}, "at_the_top": {"bonds_to_the_slab_Å": {"Ir1–Ir(s)": [2.59, 2.76, 2.88], "C6–Ir(s)": [2.15], "C7–Ir(s)": [2.26], "C9–Ir(s)": [2.23], "C11–Ir(s)": [2.12]}, "own_bonds_Å": {"C2–C6": 1.51, "C6–C7": 1.5, "C7–C9": 1.42, "C9–C11": 1.49, "Ir1–C13": 2.35, "C6–C13": 1.5, "C11–C13": 1.49, "Ir1–C15": 2.18, "Ir1–C17": 2.22, "C15–C17": 1.43, "Ir1–C19": 2.21, "C17–C19": 1.43, "C19–C21": 1.52, "C21–C24": 1.54, "Ir1–C27": 2.18, "C15–C27": 1.43, "C24–C27": 1.52}, "bader_charge_e": 0.5, "bader_charges_e": {"Ir1": 0.29, "C2": 0.03, "C6": -0.08, "C7": -0.09, "C9": -0.08, "C11": -0.08, "C13": -0.08, "C15": -0.08, "C17": -0.09, "C19": -0.06, "C21": 0.05, "C24": 0.04, "C27": -0.06}, "work_function_eV": {"the_layer_alone": 6.82, "with_it": 5.32}, "wavenumbers_cm-1": "15i 57 59 93 98 114 139 147 179 223 253 257 270 314 326 337 351 391 402 424 533 549 564 570 617 658 745 780 787 816 824 835 845 861 868 891 926 931 937 939 981 990 995 999 1003 1013 1038 1041 1099 1117 1120 1149 1178 1210 1212 1236 1269 1291 1299 1308 1356 1359 1379 1400 1413 1426 1432 1449 1458 2908 2931 2942 2966 2981 2981 3035 3044 3052 3064 3077 3085 3089 3090 3118", "to_the_nearest_spectators_Å": ["H18–O(l) 2.53", "C11–O(l) 2.63", "H4–O(l) 2.64"], "structure_Å": "Ir1 0.00 0.00 1.16; C2 -3.43 1.64 2.64; H3 -3.81 1.29 3.62; H4 -4.21 2.28 2.21; H5 -2.54 2.25 2.82; C6 -3.13 0.44 1.77; C7 -4.31 -0.40 1.38; H8 -5.34 -0.04 1.49; C9 -3.95 -1.77 1.43; H10 -4.66 -2.59 1.59; C11 -2.52 -1.87 1.82; H12 -2.21 -2.72 2.44; C13 -2.05 -0.50 2.19; H14 -1.70 -0.37 3.21; C15 1.51 1.16 2.22; H16 2.09 1.94 1.72; C17 1.94 -0.21 2.22; H18 2.87 -0.52 1.74; C19 1.00 -1.12 2.79; H20 1.15 -2.19 2.59; C21 0.40 -0.77 4.14; H22 -0.46 -1.42 4.35; H23 1.15 -1.01 4.91; C24 0.02 0.73 4.19; H25 -1.02 0.87 4.53; H26 0.64 1.27 4.92; C27 0.24 1.38 2.84; H28 -0.20 2.37 2.68; Ir(s) 0.14 1.06 -1.51; Ir(s) -2.13 0.69 -0.13; Ir(s) -1.46 -2.02 -0.02; Ir(s) -3.98 -1.18 -0.72; O(l) 5.03 0.71 1.35; O(l) -0.39 -3.24 1.10; O(l) -5.93 2.56 0.23"}}, "notes": ["Ir(MeCp)(chd)* is bound differently on the clean face (Ir to 5 Ir; C to 1 Ir (×7)), so the two faces' values are of unlike states.", "In RPBE the reactant lies above the free molecule at this structure, so barriers and rates from that state mean little there."], "doubts": ["Some of these results are doubtful; see the notes after them."], "notes_on_the_results": {"doubts": ["Ir(MeCp)(chd)* has a ring that lies on the surface, and holds its Ir by only one carbon, so it's well on the way to splitting.", "In rev-vdW-DF2 1 of 6 starts of Ir(MeCp)(chd)* didn't stay as they were. The lowest of those became Ir(chd)* + (MeCp)*, 0.14 eV below the given state, which may be short-lived.", "Ir(MeCp)(chd)* on the clean face has a ring that lies on the slab, and holds its Ir by only one carbon, so it's well on the way to splitting.", "In rev-vdW-DF2 1 of 4 starts of Ir(MeCp)(chd)* on the clean face didn't stay as they were. The lowest of those became Ir(chd)* + (MeCp)*, 0.50 eV above the given state, which may be short-lived."]}, "run_times": ["a search for a fragment's layers with the learned potential PET-MAD (158 atoms): 4,424 s on 16 vCPUs (AMD EPYC).", "anneals by molecular dynamics, and relaxations with a learned potential, and not DFT (134 atoms): 85 s on one shared H100.", "relaxations with a learned potential, and not DFT (134 atoms): 1 s on one shared H100.", "rev-vdW-DF2 relaxation of a slab in our DFT code, 4 runs (134 atoms): 183 to 268 s each on 16 vCPUs (AMD EPYC, Intel Xeon).", "rev-vdW-DF2 single point on a slab in our DFT code, with a search for lower electronic states, 4 runs (134 to 162 atoms): 111 to 935 s each on 16 vCPUs (AMD EPYC, Intel Xeon).", "a search for a fragment's poses with the learned potential PET-MAD (148 atoms): 3,500 s on 16 vCPUs (Intel Xeon).", "a search for a step's saddles with the learned potential PET-MAD, 2 runs (148 to 162 atoms): 1,330 to 1,996 s each on 16 vCPUs (AMD EPYC, Intel Xeon).", "a search for a fragment's poses among spectators with the learned potential PET-MAD (162 atoms): 1,751 s on 16 vCPUs (AMD EPYC).", "rev-vdW-DF2 search for a saddle and its ends in our DFT code, with the learned potential PET-MAD choosing the steps (162 atoms): 7,951 s on 16 vCPUs (Intel Xeon).", "r²SCAN+rVV10 single point on a slab in our DFT code, with a search for lower electronic states, 2 runs (134 to 162 atoms): 823 to 920 s each on 16 vCPUs (Intel Xeon).", "optB88-vdW single point on a slab in our DFT code, with a search for lower electronic states, 2 runs (134 to 162 atoms): 131 to 332 s each on 16 vCPUs (AMD EPYC, Intel Xeon).", "RPBE single point on a slab in our DFT code, with a search for lower electronic states, 2 runs (134 to 162 atoms): 108 to 224 s each on 16 vCPUs (AMD EPYC, Intel Xeon).", "rev-vdW-DF2 force constants of an adsorbate by finite differences in our DFT code, 5 runs (162 atoms): 1,934 to 5,036 s each on 16 vCPUs (AMD EPYC, Intel Xeon)."]}